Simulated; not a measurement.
{"formula": "Zr2Ru5B2Sb", "space_group": "P4/mbm", "property": "electric field gradients and quadrupole couplings", "method": {"name": "r²SCAN", "program": "dft", "known_error": "In our tests on 74 crystals, 83 quadrupole couplings of various elements lay typically 10% from the measured ones, and within 25% four times in five, though small ones can be far off."}, "notes": ["The gradients are for atoms at rest. Vzz is the tensor's principal value of largest size. A coupling is the size of eQVzz/h, for the isotope's tabulated quadrupole moment Q (Stone, IAEA, INDC(NDS)-0833, 2021). A site's number counts its element's sites in the structure's order.", "Spin–orbit coupling is left out, which can move the gradients at and beside Sb. In our tests it moved some heavy elements' by next to nothing, and Bi's in Bi₂Se₃ by over half."], "caution": "Some of these results are doubtful; see the notes after them.", "values": {"sites": {"Zr": {"Vzz_1e21_V_per_m2": -4.35, "asymmetry": 0.27, "isotope": "91Zr", "quadrupole_coupling_size_MHz": 18.5, "highest_NQR_line_MHz": 5.48}, "Ru1": {"Vzz_1e21_V_per_m2": 7.53, "asymmetry": 0.42, "isotope": "101Ru", "quadrupole_coupling_size_MHz": 83.7, "highest_NQR_line_MHz": 24.3}, "Ru2": {"Vzz_1e21_V_per_m2": 4.53, "asymmetry": 0.42, "isotope": "101Ru", "quadrupole_coupling_size_MHz": 50.4, "highest_NQR_line_MHz": 14.6}, "B": {"Vzz_1e21_V_per_m2": 0.14, "asymmetry": 0.55, "isotope": "11B", "quadrupole_coupling_size_MHz": 0.136, "highest_NQR_line_MHz": 0.072}, "Sb": {"Vzz_1e21_V_per_m2": 15.4, "asymmetry": 0.0, "Vzz_axis": "along c", "isotope": "121Sb", "quadrupole_coupling_size_MHz": 203, "highest_NQR_line_MHz": 60.8}}}, "structure": {"cell": {"a": 9.47, "c": 3.099}, "sites": [["Zr", "4g", 0.1753, 0.6753, 0], ["Ru", "2c", 0, 0.5, 0.5], ["Ru", "8j", 0.0706, 0.2201, 0.5], ["B", "4g", 0.3793, 0.8793, 0], ["Sb", "2a", 0, 0, 0]], "relaxed_in": "r²SCAN", "starting_structure": "a guess, made by putting other elements into another crystal's structure, and relaxing or resizing it with learned potentials"}, "ground_state": {"method": "r²SCAN", "program": "dft", "energy_above_hull_meV_per_atom": 0, "magnetic_order": "none"}, "notes_on_the_results": {"notes": ["By Löwdin's projections, Sb's p orbital along the axis of Vzz holds 0.97 electrons, and the two across it 1.16 each on average. These counts move charge from anions to cations, so they compare only between sites with like neighbours, and to about 0.03 electron. In our tests an imbalance of under 0.2 electron followed the gradient poorly.", "At Zr, Ru1, Ru2 and B, a coarser mesh of k-points may change the gradient by up to a quarter, or by 0.04 × 10²¹ V/m² where it is small."]}, "run_times": {"this_property": ["r²SCAN single point with electric field gradients, 2 runs (20 atoms): 12 s (324 k-points) and 13 s (650 k-points) on 16 vCPUs (AMD EPYC).", "r²SCAN single point (20 atoms, 324 k-points): 14 s on 16 vCPUs (AMD EPYC).", "Together these used 10 vCPU-minutes."]}}